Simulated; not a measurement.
{"film": "amorphous InGaZnO₄ of low density (5.24 g/cm³)", "defect": "one added H", "method": "Plane-wave PAW DFT in VASP 6.6.1, with the potentials In_d, Ga_d_GW, Zn, O and H, at 450 eV, in a periodic amorphous cell of about 72 metal atoms, made self-consistent at the one k-point (¼, ¼, ¼). Each run begins with a rough one in PBEsol, which in a charged cell gives a BRMIX warning, as it starts from neutral atoms. Every run is a single point at a structure that r²SCAN relaxed in our DFT code, in a cell that a learned potential had quenched. A defect's structure is a minimum from a search about one site. It needn't be the lowest there, nor its charge the stable one. The cell has one defect for about 100 O, and a uniform background cancels any charge. Its O are matched to the perfect film's by the least movement, which also names any vacant site, and a distance from the defect is from the nearest of that site and its H. r²SCAN and LAK are meta-GGAs, and HSE06 is a screened hybrid. A quadrupole coupling, as NMR sees it, is C_Q = eQV_zz/h, where V_zz is the largest principal value in size of the electric field gradient at the nucleus, with the atoms at rest and no spin. η is that tensor's asymmetry, from 0 to 1, and near 1 the sign of C_Q means little. Q is 2.85783 for ²H, −25.58 for ¹⁷O, 772 for ¹¹⁵In, 107 for ⁷¹Ga and 122 for ⁶⁷Zn, in mb (Pyykkö, Mol. Phys. 116, 1328, 2018), the last good to 8%. The cores are frozen, so their polarisation is left out. The atoms described are any H, any hydroxyl's O, the nearest metal to any H on metal and, where electrons are trapped, the nearby metal or pair of metals whose spheres gain most s electrons in r²SCAN. Beside an H, those must also match the metals that hold the electrons in our DFT code. If that leaves no O or no metal, the most changed one is added, which is that within 4 Å whose 1s level the defect moves most, up or down. In, Ga and Zn count as bonded to O within 2.65, 2.35 and 2.5 Å, and to H within 2.45, 2.2 and 2.25, and H to O within 1.3.", "film's_making": "The film is modelled by 8 cubic, periodic and stoichiometric cells of 168 atoms, with no surface and no hydrogen of their own. A learned potential cooled each from a melt, at 10 K/ps from 1,900 to 700 K, in a swollen box that it then released, which left it less dense, with wider voids. r²SCAN relaxed the cells to zero pressure, though a cube keeps a shear stress of about 1 GPa, and aged them: it put a vacancy (neutral, and +2) or a proton at each O, or a hydride beside each metal atom, relaxed, undid that and relaxed again, and kept any form that was over 0.04 eV lower with no O–O or metal–metal bond. A wider search can still find lower ones. A sputtered or ALD film isn't made so, and its structure may differ.", "known_errors": "Against PySCF's r²SCAN with all electrons in 11 small molecules, the gradients at In, Ga and Zn were on average 10 to 12% too small with the usual potentials, and 2 to 4% with semicore ones, which free the next s and p shells. With either they were about 4% too small at O, and 3% too large at H. In four cells of amorphous InGaZnO₄, semicore potentials raised In's by 10%, Ga's by 9% and Zn's by 4%. No value here is corrected for that. In five defects' cells with the usual potentials, a cutoff of 600 eV or four k-points moved an element's in r²SCAN by under 1% on average. No larger cell was tried, and no second code has repeated a film.", "lab_check": "Against seven measured couplings of Zn, Ga and O in crystalline oxides and hydroxides, r²SCAN's median miss was 20%, which misses our bar of 15%, LAK's 20% and HSE06's 18%. r²SCAN's were 20 to 26% too small at three Ga, 43% at the one Zn, and up to 17% too large at three O. With semicore potentials, which we tried afterwards, its median miss was 18%. We found none at In or H, or in a film.", "series": "Quadrupole couplings: added H atoms in amorphous InGaZnO₄ of low density (5.24 g/cm³)", "cell": {"name": "cell 3, site 144", "atoms_with_no_defect": "In24 Ga24 Zn24 O96", "side_Å": 13.47, "film's_density_g/cm³": 5.24}, "charge": "+1", "hydrogen_is": "a hydroxyl", "atoms_within_4_Å_of_the_defect_or_described_below,_by_their_numbers_in_this_cell,_xyz_in_Å": "H 168: 0.00 0.00 0.00; O 85: -0.35 -0.87 0.36; O 74: 0.51 1.44 -0.68; Ga 26: -0.60 -2.23 -0.91; Zn 54: -0.21 -1.11 2.27; Zn 51: -0.88 1.83 -2.05; In 15: -0.10 3.02 0.64; O 125: 0.68 -2.25 -2.16; O 159: -0.46 0.25 -3.27; O 82: -2.06 2.32 1.22; O 131: 0.19 2.09 2.63; In 17: 1.49 -0.61 -2.97; O 145: -2.16 -1.99 -1.95; O 144: 1.52 -0.92 3.11; In 4: 2.27 2.40 -1.46; O 119: -1.42 -0.03 3.36; O 117: -2.81 1.68 -1.64; O 88: -0.51 -3.68 0.14; Ga 37: -1.86 1.72 2.98; Zn 59: 2.08 1.23 3.07; O 80: 3.73 1.34 -0.48", "nuclei": [{"nucleus": "²H of atom 168", "is": "a hydroxyl's H", "neighbours_(and_how_many_O_each_metal_has)": "nearest O at 1.005 and 1.68 Å; its O has Ga at 1.88 Å (4 O), Zn at 1.93 Å (4 O)", "C_Q_MHz": {"r²SCAN": 0.183, "LAK": 0.181, "HSE06": 0.183}, "η": {"r²SCAN": 0.13, "LAK": 0.14, "HSE06": 0.14}}, {"nucleus": "¹⁷O of atom 85", "is": "a hydroxyl's O", "neighbours_(and_how_many_O_each_metal_has)": "Ga at 1.88 Å (4 O), Zn at 1.93 Å (4 O); H at 1.005 Å", "from_the_defect_Å": 1.0, "in_the_perfect_film": "Ga at 1.85 Å (4 O), Zn at 1.87 Å (3 O), Zn at 1.99 Å (4 O)", "moved_from_there_Å": 0.59, "in_the_perfect_film_in_r²SCAN": {"C_Q_MHz": 5.04, "η": 0.69}, "C_Q_MHz": {"r²SCAN": 6.98, "LAK": 6.56, "HSE06": 7.14}, "η": {"r²SCAN": 0.41, "LAK": 0.5, "HSE06": 0.4}}, {"nucleus": "⁶⁷Zn of atom 54", "is": "the most changed metal within 4 Å", "neighbours": "O at 1.93, 1.93, 1.95 and 2.17 Å; nearest metal Ga at 2.85 Å", "from_the_defect_Å": 2.53, "in_the_perfect_film": "O at 1.87, 1.95 and 1.96 Å; nearest metal Ga at 3.10 Å", "moved_from_there_Å": 0.6, "in_the_perfect_film_in_r²SCAN": {"C_Q_MHz": 46.3, "η": 0.45}, "C_Q_MHz": {"r²SCAN": 26.1, "LAK": 26.4, "HSE06": 26.2}, "η": {"r²SCAN": 0.16, "LAK": 0.15, "HSE06": 0.18}}], "other_atoms_within_4_Å": {"columns": "the atom (and its neighbours), its distance from the defect in Å, C_Q in MHz in the perfect film in r²SCAN, the same here in r²SCAN, LAK and HSE06, and η here in r²SCAN", "rows": ["O 74 (In2Zn) 1.68 3.91 1.63 1.47 1.73 0.64", "Ga 26 (4 O) 2.48 15.0 -15.2 -15.3 -16.0 0.49", "Zn 51 (5 O, was 4 O) 2.89 13.3 17.7 18.1 17.9 0.56", "In 15 (6 O) 3.09 239 -173 -171 -185 0.92", "O 125 (In2Ga) 3.19 4.33 4.73 4.31 4.98 0.52", "O 159 (InGaZn2) 3.31 1.56 2.74 2.52 2.92 0.41", "O 82 (InGa2) 3.33 4.73 5.00 4.53 5.27 0.81", "O 131 (InGa2Zn) 3.37 1.03 -0.30 -0.39 0.21 0.77", "In 17 (5 O) 3.38 -351 -364 -363 -384 0.81", "O 145 (InGa2) 3.53 6.12 6.42 5.93 6.67 0.23", "O 144 (In2Zn2) 3.58 2.78 1.98 1.76 2.16 0.33", "In 4 (5 O) 3.61 -214 -219 -217 -232 0.81", "O 119 (Ga2Zn) 3.64 3.85 3.51 3.13 3.75 0.75", "O 117 (Ga2Zn, was Ga2Zn2) 3.66 2.23 5.03 4.64 5.23 0.27", "O 88 (Ga2Zn) 3.71 3.62 3.73 3.43 3.91 0.55", "Ga 37 (5 O) 3.91 -10.2 -12.0 -12.2 -12.5 0.91", "Zn 59 (5 O) 3.91 23.7 22.3 22.9 22.6 0.57", "O 80 (In3) 4.00 -4.96 -4.92 -4.48 -5.19 0.97"]}, "run_times": ["r²SCAN ground state, with core levels and field gradients, in VASP, 2 runs (168 to 169 atoms): 839 to 925 s each on 16 vCPUs (AMD EPYC, Intel Xeon).", "LAK ground state, with core levels and field gradients, in VASP (169 atoms): 737 s on 16 vCPUs (Intel Xeon).", "HSE06 ground state, with core levels and field gradients, in VASP (169 atoms): 2,503 s on 16 vCPUs (Intel Xeon)."]}